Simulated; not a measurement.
{"formula": "HfRuIrGa", "space_group": "F-43m", "property": "surface energy and work function", "of": {"face": "(1 1 1)", "terminations": ["Ru, with Hf at 0.90 Å beneath it as cut", "Ga, with Ir at 0.90 Å beneath it as cut"]}, "method": {"name": "r²SCAN on a slab", "program": "dft", "known_error": "In our r²SCAN tests, work functions were 0.2 eV too low on average and up to 0.7 (37 faces of 16 crystals), and five elements' mean surface energies within 21% of measurement; compounds' are untested."}, "notes": ["The surface stress is rough: in our test on one face of a metal, it went from 0.8 to 1.9 N/m with the mesh and the thickness.", "The cut breaks 17.7 Hf–Ga (3.13 Å), 17.7 Ru–Ga (2.71 Å), 17.7 Ru–Ir (3.13 Å), 5.9 Hf–Ir (2.71 Å), 5.9 Hf–Ru (2.71 Å) and 5.9 Ir–Ga (2.71 Å) bonds per nm², for the two new faces together.", "The slab's two sides differ, so its energy and stress are their means, and any pair of numbers is in the order of the terminations.", "The slab is bare and stoichiometric. A learned potential (PET-OMat) chose its cut and starting positions, from which r²SCAN relaxed it, with its middle held. A reconstruction may have been missed, and no other thickness was tried.", "The values leave out spin–orbit coupling."], "structure": {"cell": {"a": 6.254}, "sites": [["Hf", "4a", 0, 0, 0], ["Ru", "4c", 0.25, 0.25, 0.25], ["Ir", "4d", 0.75, 0.75, 0.75], ["Ga", "4b", 0.5, 0.5, 0.5]], "relaxed_in": "r²SCAN", "starting_structure": "a calculated one from the Open Quantum Materials Database", "slab": {"atoms": 16, "thickness_A": 14.4, "surface_cell": {"a": 4.42, "b": 4.42, "gamma": 120.0}}}, "values": {"mean_surface_energy_J_per_m2": 2.86, "work_function_eV": [4.11, 5.22], "mean_tensile_surface_stress_averaged_over_directions_N_per_m": 1.3, "outer_atoms_move_out_from_slab_middle_A": [{"Ru": -0.16}, {"Ga": -0.19}]}, "ground_state": {"method": "r²SCAN", "program": "dft", "energy_above_hull_meV_per_atom": 0, "magnetic_order": "none"}, "notes_on_the_results": {"notes": ["Another cut of this face gives 2.78 J/m², as the mean of its two sides."]}, "run_times": {"this_property": ["The learned potential PET-OMat, first guess at the structure, which DFT may not use (4 atoms): 12 s on 4 vCPUs (AMD EPYC).", "The learned potential PET-OMat, screening and relaxations of candidate slabs, 3 runs (at most 112 atoms): from 27 s (1 face) to 94 s (8 faces) on 16 vCPUs (AMD EPYC), summing to 2.6 min.", "r²SCAN relaxation in a fixed cell, 5 runs (cell with vacuum): from 22 s (16 atoms, 81 k-points, 5 steps) to 89 s (40 atoms, 36 k-points, 6 steps) on 16 vCPUs (AMD EPYC), summing to 4.8 min.", "r²SCAN single point, 6 runs: from 17 s (16 atoms, 169 k-points, cell with vacuum) to 88 s (40 atoms, 81 k-points, cell with vacuum) on 16 vCPUs (AMD EPYC), summing to 5.5 min.", "r²SCAN single point, 4 runs: from 49 s (4 atoms, 3,042 k-points) to 1.8 min (4 atoms, 3,510 k-points) on 4 vCPUs (AMD EPYC), summing to 5.0 min.", "Together these used 3.8 vCPU-hours.", "These runs were for 5 cuts of its faces together."]}}